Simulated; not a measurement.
{"formula": "K2Mg3SiP4", "space_group": "C222", "property": "orbital make-up of the electronic states", "method": {"name": "r²SCAN, with Löwdin's projections of the states", "program": "our DFT code", "known_error": "In our tests on 61 crystals, our DFT code and VASP agreed within 0.05 eV on a centre and 1 point on a share nine times in ten, but another choice of orbitals often changes a share by 10 to 60% of itself, and typically moves a centre by 0.1 eV, or by 0.3 for an early metal's d and 0.7 for a metal's p."}, "notes": ["Our DFT code projects the states on free atoms' orbitals, made orthogonal by Löwdin's method, and our own script averages over energy, so counts and shares are approximate.", "A shell's centre is the mean energy of the middle 80% of its filled states, over all its element's atoms, and its marks are the means around their 10% and 90% points. Its count includes its share of the bonds, so a formally empty shell has one too.", "Energies are from the valence-band top, and states are counted down to −17 eV. A shell may have gaps between its marks, so its centre is a mean and needn't be a level. Weight in a distant band can pull a mark far out, and the centre too.", "The shares of the highest filled and the lowest empty state are means over any states that are degenerate with them. Those within 0.3 eV can differ, since a flatter band nearby can outweigh that state.", "The remaining notes are on the crystal's structure and ground state.", "The gap in r²SCAN is typically 20 to 30% too narrow, by our tests."], "caution": "Some of these results are doubtful; see the notes after them.", "values": {"filled_shells": {"K 3p": {"electrons_per_atom": 6.0, "centre_eV": -14.3, "lower_mark_eV": -14.4, "upper_mark_eV": -14.2}, "Si 3p": {"electrons_per_atom": 2.5, "centre_eV": null, "lower_mark_eV": null, "upper_mark_eV": -2.5}, "P 3p": {"electrons_per_atom": 4.5, "centre_eV": -1.95, "lower_mark_eV": -4.3, "upper_mark_eV": -0.5}}, "shares_within_0.3_eV_of_the_valence_band_top_percent": {"P 3p": 95, "the rest": 5}, "shares_within_0.3_eV_of_the_conduction_band_bottom_percent": {"P 3p": 24, "Si 3p": 2, "the rest": 74}, "shares_of_the_highest_filled_state_percent": {"P 3p": 96, "Si 3p": 1, "the rest": 4}, "shares_of_the_lowest_empty_state_percent": {"P 3p": 24, "the rest": 76}}, "structure": {"cell": {"a": 5.907, "b": 13.879, "c": 5.921}, "sites": [["K", "4k", 0.25, 0.25, 0.2652], ["Mg", "2a", 0, 0, 0], ["Mg", "2b", 0, 0.5, 0], ["Mg", "2c", 0.5, 0, 0.5], ["Si", "2d", 0, 0, 0.5], ["P", "8l", 0.2239, 0.0987, 0.7244]], "relaxed_in": "r²SCAN", "starting_structure": "a calculated one, made by putting other elements into a structure from the Materials Project or the Crystallography Open Database and relaxing it with the learned potential PET-OMat"}, "ground_state": {"method": "r²SCAN", "program": "our DFT code", "energy_above_hull_meV_per_atom": 29, "magnetic_order": "none"}, "notes_on_the_results": {"notes": ["Part of Si 3p lies far down, among the s bands, which pull its lower mark down to −9.9 eV, and can pull its centre too, which comes out at −5.48 eV, so neither is given as a value.", "The highest energy at which K 3p holds most of the states is −14.18 eV, and the next band begins 2.15 eV above that.", "The rest of the states lies in shells that aren't named, such as most elements' outer s, or in no orbital, as between the atoms. At the conduction-band bottom it is so large that the named shells are a poor description. Most metals' empty p shells aren't projected on, so their neighbours' counts and shares take in part of that weight."]}, "run_times": {"this_property": ["Our DFT code, r²SCAN single point with density of states (10 atoms, 5×5×5 k-mesh, 10×10×10 k-mesh for the density of states): 41 s on 16 vCPUs (Intel Xeon)."]}}